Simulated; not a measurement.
{"formula": "Zr2ON2", "space_group": "P1", "property": "point defect", "of": {"defect": "S on N's site", "site": ["N", "1a", 0.4851, 0.7976, 0.5154]}, "method": {"name": "HSE06 supercell at one k-point, with the atoms held where r²SCAN left them after a search in PBEsol, and corrected for its size", "program": "VASP 6.6.1, with our DFT code for the band gap and the permittivities, and pydefect 0.10.1 for the correction"}, "notes": ["Only the nearest neighbours are listed, so longer bonds may be left out.", "The remaining notes are on the crystal's structure and ground state.", "The gap in r²SCAN is typically 20 to 30% too narrow, by our tests."], "caution": "Some of these results are doubtful; see the notes after them.", "values": {"host_band_gap_eV": 2.65, "stable_charges": [1, 0], "transition_levels": [{"charges": "+1/0", "above_valence_band_eV": 2.64, "below_conduction_band_eV": 0.01, "kind": "shallow donor"}]}, "structure": {"cell": {"a": 8.784, "b": 8.788, "c": 8.79, "alpha": 109.63, "beta": 109.41, "gamma": 109.35}, "sites": [["Zr", "1a", 0, 0, 0], ["Zr", "1a", 0.0012, 0.4944, 0.5106], ["Zr", "1a", 0.0302, 0.2719, 0.8198], ["Zr", "1a", 0.21, 0.2385, 0.5383], ["Zr", "1a", 0.2387, 0.0142, 0.7858], ["Zr", "1a", 0.2442, 0.5279, 0.2992], ["Zr", "1a", 0.2882, 0.8159, 0.0389], ["Zr", "1a", 0.4627, 0.7696, 0.749], ["Zr", "1a", 0.4892, 0.0564, 0.5672], ["Zr", "1a", 0.5119, 0.5708, 0.0764], ["Zr", "1a", 0.529, 0.2729, 0.3287], ["Zr", "1a", 0.7157, 0.7443, 0.5426], ["Zr", "1a", 0.7391, 0.5291, 0.7797], ["Zr", "1a", 0.7413, 0.0186, 0.2923], ["Zr", "1a", 0.7876, 0.3154, 0.0439], ["Zr", "1a", 0.9616, 0.7697, 0.2564], ["O", "1a", 0.0242, 0.7512, 0.0315], ["O", "1a", 0.2342, 0.5567, 0.0456], ["O", "1a", 0.2908, 0.3005, 0.824], ["O", "1a", 0.4725, 0.4809, 0.2714], ["O", "1a", 0.5227, 0.0641, 0.8366], ["O", "1a", 0.7342, 0.2477, 0.2363], ["O", "1a", 0.7813, 0.2852, 0.7797], ["O", "1a", 0.9894, 0.0372, 0.2551], ["N", "1a", 0.0071, 0.2542, 0.0601], ["N", "1a", 0.0186, 0.5684, 0.2999], ["N", "1a", 0.2052, 0.7559, 0.7557], ["N", "1a", 0.2159, 0.9833, 0.5178], ["N", "1a", 0.2618, 0.49, 0.5256], ["N", "1a", 0.2816, 0.0721, 0.0606], ["N", "1a", 0.4769, 0.3012, 0.5524], ["N", "1a", 0.4851, 0.7976, 0.5154], ["N", "1a", 0.5129, 0.0191, 0.324], ["N", "1a", 0.5205, 0.7866, 0.0185], ["N", "1a", 0.7003, 0.5104, 0.012], ["N", "1a", 0.72, 0.7672, 0.8053], ["N", "1a", 0.7611, 0.7989, 0.3323], ["N", "1a", 0.7878, 0.5335, 0.556], ["N", "1a", 0.974, 0.2637, 0.5613], ["N", "1a", 0.9777, 0.9957, 0.742]], "relaxed_in": "r²SCAN", "starting_structure": "a calculated one from the Materials Project"}, "ground_state": {"method": "r²SCAN", "program": "our DFT code", "energy_above_hull_meV_per_atom": 0, "magnetic_order": "none"}, "notes_on_the_results": {"notes": ["Charges from +1 to −1 were calculated, in a supercell of 80 atoms whose images lie 10.1 Å apart. There, at one mean-value k-point, away from Γ, VASP relaxed twelve defect structures with PBEsol, and then, with r²SCAN, the best at each charge that the defect held. A relaxation stops, often at its first step in the second functional, once it is predicted to gain under 4 meV more in the first or 8 meV in the second, and that gain is counted. One that runs out of steps may have up to 50 meV left. The size correction (after Kumagai and Oba) uses a static permittivity of 26 to 30 by axis. Of three sites it is on the one that is lowest at a charge of +1, by 0.31 and 0.59 eV in PBEsol. Its other charges were started only there, and on another site its levels may differ. Of the 16 sites that N has, only three were calculated.", "VASP then ran HSE06 on two of the defect's structures and on the perfect cell, with the atoms held. Those are the states that were stable in r²SCAN or might become so, and the hybrid hasn't tested any other charge. The valence-band top is the perfect cell's highest level, moved by r²SCAN's step from its k-point to the true top, and the gap of 2.6 eV is HSE06's by our DFT code.", "As the Fermi level rises through the gap, the defect's charge goes from +1 to 0. (+1/0) is shallow: no deeper state of its electron was found, and a hydrogen-like model with a calculated band mass of 0.67 free-electron masses binds it by roughly 0.011 eV. No negative state was found to be stable in the gap.", "Counting from the valence-band top, the study from r²SCAN's energies, in the same gap, has (+1/0) shallow, about 0.011 eV from the conduction-band bottom by a hydrogen-like model.", "At a charge of +1, it has 4 Zr at 2.39 to 2.58 Å, 1 N at 2.77 Å and 1 O at 2.86 Å, where N had 4 Zr at 2.15 to 2.21 Å and 1 O at 2.83 Å, and lies 0.3 Å off the site.", "In HSE06 some of the charge is in a band at a charge of 0, so that state is left out.", "At a charge of −1 the extra electrons spread widely from each of the search's usual starting structures that settled in PBEsol, whose conduction band lies too low. So four distorted starting structures were relaxed again at a k-point where that band lies 0.56 eV higher. None gave a settled structure with those electrons localised in the gap. A DX centre isn't ruled out.", "These further numbers aren't settled. A state at a charge of 0 isn't counted, since some of the charge is in a band. If it is counted, then by HSE06's own states, at +1 and 0, (+1/0) lies 0.19 eV inside the conduction band. The energy of so spread an electron depends on the cell. At its one k-point, the perfect crystal's lowest empty level lies 0.41 eV above the conduction-band bottom, and the electron gains up to 0.13 eV by exchange with itself.", "A shallow level's depth isn't the hybrid's own, since the model takes its mass and permittivity from the study in r²SCAN. HSE06 often makes so wide a gap too narrow, by a few tenths of an eV or, in the widest, by over 2 eV, so levels may lie further from one edge or both than is given, and one just inside the true gap may be missed.", "Another form of this crystal is 2 meV per atom lower, so this one may be unstable to a distortion that this supercell can't hold."], "on_the_method": {"known_error": "Twenty donors' levels were 0.13 eV from measured ones on average, but the eight deeper than 0.1 eV were 0.3 off and the worst 1.2."}}, "run_times": {"this_property": ["Our DFT code, r²SCAN single point (40 atoms, 3×3×3 k-mesh): 23 s on 16 vCPUs (Intel Xeon).", "Our DFT code, HSE06 single point with band energies (40 atoms, 3×3×3 k-mesh, bands at 2 k-points): 7.7 min on 32 vCPUs (Intel Xeon).", "Our DFT code, r²SCAN single point with band energies (40 atoms, 48 k-points, bands at 4 k-points): 19 s on 16 vCPUs (Intel Xeon).", "Our DFT code, r²SCAN DFPT Γ-point phonons, permittivity and Born charges with their ground state (40 atoms, 3×3×3 k-mesh, further k-points of its own for the field's response): 8.4 min on 16 vCPUs (Intel Xeon).", "pydefect, finite-size charge corrections, 15 runs: 2 to 4 s each on 4 vCPUs, summing to 35 s.", "Its runs, timed or not, include those on the perfect crystal, and the semilocal search for the defect's structures."]}}